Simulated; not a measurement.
{"property": "XPS core-level shifts at a defect", "host": "rutile TiO₂", "formula": "TiO2", "space_group": "P4_2/mnm", "defect": "Ga on a site of Ti next to an interstitial H", "symbol": "Ga_Ti–H_i(0)", "charge": 0, "series": ["Core-level shifts of Ga in rutile TiO₂", "Core-level shifts of the host's atoms around a guest on a site of Ti next to an interstitial H in rutile TiO₂"], "method": "Every value is calculated by DFT, and not measured, in the plane-wave PAW program VASP 6.6.1. The cell has 144 sites, on a lattice from r²SCAN in our DFT code, with one mean-value k-point, a cutoff of 410 eV, a finer grid for the density than usual and the PAW files Ga_d_GW, H, O and Ti_sv. The start is the lowest state of this charge in an earlier search of many sites, shapes and spins, in r²SCAN and HSE06. Its relaxation is in the meta-GGA r²SCAN, as a closed shell. That state's bonds, charges and core levels are used to choose at most three atoms, within 5.5 Å of the defect. On that structure, r²SCAN, the screened hybrid HSE06 and the GGA PBEsol give each one's binding energy as the difference of two total energies (ΔSCF), without and with a whole core hole. Its electron leaves the cell, the valence electrons relax, and the atoms and the other core electrons are held. The hole has no spin, and there is no spin–orbit coupling. Such an energy holds a constant of the PAW file, so only its shift is given, from a reference in the same supercell. Our own code aligns each cell with the perfect one by its far atoms' core levels, and takes out the potential of a charged defect's images, as Kumagai and Oba's point charges (Phys. Rev. B 89, 195205) in the crystal's calculated static permittivity. Bader charges are from critic2, with the smooth valence density summed in the whole density's basins, so they can differ from all-electron ones. The warm-ups start from neutral atoms' density, which in a charged cell draws a harmless warning from VASP's mixer (BRMIX).", "definitions": "A positive shift is to a higher binding energy. It's that between two peaks of one sample, with one Fermi level, in the limit of few defects. A defect that moves the Fermi level also moves all the peaks together, which isn't counted. A charged defect's own potential is counted, with no screening by free carriers or by a nearby defect of the other sign. The initial-state part is from the Kohn–Sham core level in the ground state, and the screening part is the rest, which is negative where the electrons screen the hole better than at the reference. The final state is the one that an SCF with a closed shell reached, and there are no satellites, widths or intensities. Few atoms lie beside a dilute defect, so a shift doesn't show that its peak could be seen. A small v is a vacancy.", "lab_check": "This method missed its lab check, whose mark was a mean miss of 25%. On 36 shifts of a host's atom with one or two known bonds changed, r²SCAN's mean miss was 0.63 eV, or 56% of the measured shifts' mean size (59% in HSE06 and 52% in PBEsol). Of the 34 that were measured at 0.3 eV or more, it gave 33 the right sign and 1 almost no shift, but it gave the smaller shift of Si–H in silicon the wrong sign. All are lines of O, C, Si, Ge or As, so no metal's line was checked, and none was measured at a lone defect in a bulk crystal. They are of the same bond at a surface, at an interface or in a film, where its strain, screening and charge differ. Our shift was too large in 13 of the 14 where our defect was charged (mostly O–H), and too small in 15 of the 22 where it was neutral. On 6 shifts between two forms of a guest, mostly in heavily doped or implanted samples, r²SCAN's mean miss was 2.55 eV (89%), with every sign right. Most of that miss is from two shifts in SiO₂ between forms of opposite charge, which it made about 2.5 times too large.", "known_error": "In our tests in r²SCAN, a cell about twice as large moved 35 shifts at 16 charged defects by a mean 0.02 eV (1.5% of their mean size) and at most 0.08, and 12 shifts at 6 neutral ones by a mean 0.04 eV (6%) and at most 0.15, at a deep defect in silicon. A cutoff of 600 eV with harder PAW files for the light elements moved 20 shifts by a mean 0.01 eV (0.7%). Like atoms' core levels in the perfect cells differ by up to 0.04 eV, and mostly by under 0.01, so a shift of under 0.1 eV means little. Searching 61 defects again, with three times the random moves, found a lower state at 7 of their 183 stable charges (4%).", "notes": ["H has no core level."], "lines": [{"line": "Ga 2p", "atom": "Ga1", "which": "the defect's own Ga", "neighbours_in_r²SCAN": "6 O at 1.94 to 2.03 Å", "Bader_charge_in_r²SCAN_e": 2.03, "against": "the line of Ga_Ti(-1) in the same crystal", "shift_eV": {"r²SCAN": 0.08, "HSE06": 0.1, "PBEsol": 0.06}, "agreement_between_methods": "The three methods agree that it's within 0.1 eV of zero. They span 0.04 eV.", "parts_in_r²SCAN_eV": {"initial_state": 0.05, "screening": 0.03}, "alignment_and_images_included_in_r²SCAN_eV": 0.0, "reference_sites_in_r²SCAN": [{"neighbours": "6 O at 1.97 to 1.99 Å", "Bader_charge_e": 2.02}]}, {"line": "O 1s", "atom": "O3", "which": "an O that is bonded to H, and is on or near a site of its own, 1.0 Å from the nearest part of the defect", "neighbours_in_r²SCAN": "1 H at 0.98 Å, 1 Ga at 2.03 Å and 2 Ti at 2.13 to 2.14 Å", "Bader_charge_in_r²SCAN_e": -1.3, "against": "the line of O in the perfect crystal", "shift_eV": {"r²SCAN": 1.77, "HSE06": 1.77, "PBEsol": 1.63}, "agreement_between_methods": "The three methods agree on the sign. They span 0.14 eV, or 8% of their mean size.", "parts_in_r²SCAN_eV": {"initial_state": 0.77, "screening": 1.0}, "alignment_and_images_included_in_r²SCAN_eV": -0.02, "reference_sites_in_r²SCAN": [{"neighbours": "3 Ti at 1.95 to 1.98 Å", "Bader_charge_e": -1.17}]}, {"line": "Ti 2p", "atom": "Ti13", "which": "of the Ti at and around the defect, the one with the largest initial-state shift, which is on or near a site of its own, 2.4 Å from the nearest part of the defect", "neighbours_in_r²SCAN": "6 O at 1.85 to 2.13 Å and 1 H at 2.37 Å", "Bader_charge_in_r²SCAN_e": 2.33, "against": "the line of Ti in the perfect crystal", "shift_eV": {"r²SCAN": -0.15, "HSE06": -0.18, "PBEsol": -0.14}, "agreement_between_methods": "The three methods agree on the sign. They span 0.04 eV, or 26% of their mean size.", "parts_in_r²SCAN_eV": {"initial_state": -0.22, "screening": 0.07}, "alignment_and_images_included_in_r²SCAN_eV": -0.02, "reference_sites_in_r²SCAN": [{"neighbours": "6 O at 1.95 to 1.98 Å", "Bader_charge_e": 2.35}]}], "structure_in_r²SCAN": {"shape": "One Ga lies on a 6-fold site of Ti, with 6 O at 1.94 to 2.03 Å and 1 H at 2.39 Å. One H lies between the sites, with 1 O at 0.98 Å. Those two atoms are 2.39 Å apart.", "largest_force_eV_per_Å": 0.03, "triplet_above_the_closed_shell_at_this_structure_and_k_point_eV": 2.42, "nearest_and_most_shifted_atoms": {"columns": "atom, x, y and z (Å from the defect's middle), Bader charge (e), and initial-state shift (eV; Ga 2p, O 1s and Ti 2p) from its own site in the perfect crystal, or for one of the defect's own atoms from its reference", "rows": ["Ga1 0.927 -0.106 -0.746 +2.03 +0.05", "H2 -0.927 0.106 0.746 +0.65 –", "O3 -0.166 0.724 0.747 -1.30 +0.77", "O4 1.805 -0.994 -2.232 -1.19 -0.09", "O5 1.803 -0.969 0.773 -1.19 -0.09", "O6 2.263 1.334 -0.714 -1.18 -0.02", "O7 -0.024 0.816 -2.216 -1.19 -0.13", "O8 -0.501 -1.502 -0.712 -1.19 -0.07", "O9 -2.749 -0.937 0.756 -1.20 +0.01", "O10 -0.494 -1.486 2.222 -1.19 -0.07", "O11 -2.318 1.352 -0.710 -1.18 -0.06", "O12 -2.315 1.348 2.217 -1.18 -0.05", "Ti13 -1.446 2.422 0.744 +2.33 -0.22", "Ti14 1.002 -0.151 2.314 +2.34 -0.10", "Ti15 -1.401 -2.470 0.747 +2.33 -0.11", "Ti16 0.918 -0.075 -3.681 +2.36 -0.03", "Ti17 -1.361 2.144 -2.194 +2.35 -0.10", "O18 -2.824 3.662 0.753 -1.17 +0.12", "O19 1.802 -0.993 3.739 -1.16 +0.18"]}, "references": {"Ga_Ti(-1)": "One Ga lies on a 6-fold site of Ti, with 6 O at 1.97 to 1.99 Å."}, "primitive_cell_Å": ["0.0000 0.0000 2.9532", "4.5962 0.0000 0.0000", "0.0000 4.5962 0.0000"], "supercell_matrix": [[3, 0, 2], [-3, 2, 0], [-3, 0, 2]], "nearest_image_Å": 12.8}, "run_times": ["r²SCAN relaxation in VASP, with core levels and a triplet's single point, 2 runs (144 to 145 atoms): 1,053 to 1,684 s each on 16 vCPUs (Intel Xeon).", "r²SCAN relaxation of the perfect cell in VASP, with core levels (144 atoms): 301 s on 16 vCPUs (AMD EPYC).", "r²SCAN single point in VASP, and its Bader charges in critic2, 3 runs (144 to 145 atoms): 413 to 515 s each on 16 vCPUs (AMD EPYC, Intel Xeon).", "r²SCAN single points without a core hole and with each, in VASP, from a semilocal warm-up, 4 runs (144 to 145 atoms): 491 to 1,309 s each on 16 vCPUs (AMD EPYC, Intel Xeon).", "HSE06 single point without a core hole, in VASP, from a semilocal warm-up, 3 runs (144 to 145 atoms): 1,464 to 4,685 s each on 16 vCPUs (AMD EPYC, Intel Xeon).", "HSE06 single point with a core hole, in VASP, from a semilocal warm-up, 6 runs (144 to 145 atoms): 1,479 to 5,541 s each on 16 vCPUs (AMD EPYC, Intel Xeon).", "PBEsol single points without a core hole and with each, in VASP, from a semilocal warm-up, 4 runs (144 to 145 atoms): 248 to 1,019 s each on 16 vCPUs (AMD EPYC, Intel Xeon).", "PBEsol single point without a core hole, in VASP, from a semilocal warm-up (144 atoms): 177 s on 16 vCPUs (Intel Xeon)."]}